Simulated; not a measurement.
{"fragment": "OH", "formula": "HO", "covered_by": "F*, 14 in the cell, or 12.8 a nm²", "face": "Ir(211)", "about": "Part of a network of reactions for the thermal atomic layer deposition of Ir on itself. The slab was cut from the crystal at rev-vdW-DF2's lattice (a = 3.859 Å), and is 8.5 Å thick, with its lowest 50% of atoms held. It has (111) terraces three atoms wide, between (100) steps. In rev-vdW-DF2's tests of this slab with Cl, CO and an adatom, a finer k-mesh than the energies' moved an energy of adsorption by up to 0.008 eV (0.4%), a wider cell (where the site was the same) by 0.009 eV (0.5%), and more held layers by 0.02 eV (1.2%), where the percentages are of those energies' mean size.", "method": "Plane-wave PAW DFT in our DFT code. rev-vdW-DF2 made the structures and vibrations, from starts that learned potentials proposed, and r²SCAN+rVV10, optB88-vdW and RPBE are single points on those structures. optB88-vdW is close kin to rev-vdW-DF2, so their agreement shows little. RPBE has no dispersion, so it binds large fragments too weakly, to the slab and to each other. A star marks what is adsorbed. Energies are electronic, with no zero-point energy unless they say so. PET-MAD ran with D3 dispersion. The slab is Ir72, with its lowest 36 atoms held, in a cell of 1.09 nm² by 22.5 Å, with a dipole correction. Its k-mesh is 2×2 shifted for structures and 3×3 shifted for energies, which are extrapolated from a Gaussian smearing of 0.2 eV. Each energy had a search for lower electronic states. rev-vdW-DF2's also tested for a magnet, and the other methods have spin only where it found one. In a bond or a structure the slab's atoms are marked (s) and the layer's (l), and z is from the slab's highest atom under the layer alone. Atoms count as bonded within 1.22 times the sum of their covalent radii plus 0.1 Å, and hollows of different stacking aren't told apart. Wavenumbers are with the slab held still, so by the reduced mass the stretch of a bond to one of its atoms is too low, by up to about half where that atom is much the lighter. The layer is held still too, so the stretch of a heavy atom's bond to one of its light atoms can be several times too low. The layer's copies are spectators, and whatever the equation names is added to them. Every structure has that same count, which stay whole on the slab but are arranged anew, and its energy is taken against the layer alone, as its own search arranged it, which needn't be the lowest way. What is added can squeeze the spectators into the rest of a small cell, which can cost more than on a wide face at this coverage. Only a metal atom that is added, bare or in a complex, may bond to spectators, and not if one of its ligands is their like. Any other bond to one counts as another species, and so as another step. Whether such a layer would form, or last at a process's temperature, isn't tested here.", "the_layer_alone_in_rev-vdW-DF2": {"copies_by_their_bonds": {"F to 2 Ir": 8, "F to 1 Ir": 6}}, "known_errors": ["Against 9 binding energies of H, O and small molecules on Ru, Rh and Ir, derived from measurements, the mean absolute error was 0.33 eV (29% of the mean size) in rev-vdW-DF2, 0.49 (43%) in r²SCAN+rVV10, 0.33 (29%) in optB88-vdW and 0.29 (25%) in RPBE. In rev-vdW-DF2, all of them were too strong. RPBE's error is mostly that of NH₃ and two alkanes, which it binds too weakly or not at all. In rev-vdW-DF2, 7 differences between them of over 0.2 eV (0.61 on average) were 25% off, and 100% had the right sign. So rev-vdW-DF2 missed our pass mark (0.2 eV and 25%, with differences under 50% off and 85% right in sign). Trends between faces are barely tested. No measured case had a halogen, a precursor or a large ligand, or was on Mo or a compound.", "That check is of clean faces. Among spectators only two values were checked, water's binding among O on Ru and CO's barrier to burning among O on Rh (with 0.44 of a layer, against the measured 0.5), and the mean absolute error was 0.18 eV (20% of the mean size) in rev-vdW-DF2, 0.33 (37%) in r²SCAN+rVV10, 0.18 (21%) in optB88-vdW and 0.27 (30%) in RPBE. These are too few for a pass.", "A lower arrangement may exist. A fragment that is no step's reactant has seldom had such a start.", "Of 161 random states and tops on covered faces, a search twice as long from another seed found one lower by over 0.1 eV for 29 (18%), by 1.12 eV at most, and only a higher one for 25. It found one for 1 of the 2 that had none.", "In 14 random cases with no spin in the narrower cells, VASP's r²SCAN+rVV10 gave the saddles' heights over their two ends within 0.008 eV of this program's on average (1.0% of their mean size), and 0.04 eV at worst."], "search": "The learned potential PET-MAD relaxed 68 starts, and then 32 changes to the lowest. Some were set aside, as it bonded to a spectator (1 start). Another learned potential relaxed the lowest again. DFT relaxed 2 of the proposed structures.", "reaction": "H2O(g) → OH* + 0.5 H2(g)", "its_energy_eV": {"covered": {"rev-vdW-DF2": -0.02, "r²SCAN+rVV10": -0.22, "optB88-vdW": -0.02, "RPBE": 0.73, "range": "0.95 eV, 384% of their mean size (0.20 eV without RPBE)", "signs": "differ, but only by RPBE's"}, "clean": {"rev-vdW-DF2": -0.68, "r²SCAN+rVV10": -0.83, "optB88-vdW": -0.71, "RPBE": -0.3}}, "rise_from_the_clean_face_eV": {"rev-vdW-DF2": 0.66, "r²SCAN+rVV10": 0.6, "optB88-vdW": 0.69, "RPBE": 1.03, "range": "0.43 eV, 58% of their mean size (0.09 eV without RPBE)", "signs": "agree"}, "in_rev-vdW-DF2": {"bonded": "O to 2 Ir", "bonded_on_the_clean_face": "O to 2 Ir", "bonds_to_the_slab_Å": {"O1–Ir(s)": [2.03, 2.03]}, "own_bonds_Å": {"O1–H2": 1.03}, "bader_charge_e": -0.27, "bader_charges_e": {"O1": -0.92, "H2": 0.65}, "work_function_eV": {"the_layer_alone": 7.7, "with_it": 7.66}, "wavenumbers_cm-1": "227 398 515 1026 1075 2604", "to_the_nearest_spectators_Å": ["H2–F(l) 1.52", "O1–F(l) 2.83", "O1–F(l) 2.85"], "structure_Å": "O1 0.00 0.00 1.15; H2 0.65 0.80 1.12; Ir(s) -1.63 0.19 -0.04; Ir(s) 0.57 -1.53 -0.05; F(l) 1.62 1.96 0.99; F(l) -2.69 0.78 1.61; F(l) 1.57 -2.35 1.59"}, "run_times": ["a search for a fragment's layers with the learned potential PET-MAD (98 atoms): 3,313 s on 16 vCPUs (AMD EPYC).", "anneals by molecular dynamics, and relaxations with a learned potential, and not DFT (86 atoms): 99 s on one shared H100.", "relaxations with a learned potential, and not DFT, 2 runs (86 to 88 atoms): 1 to 2 s each on one shared H100.", "rev-vdW-DF2 relaxation of a slab in our DFT code, 7 runs (86 to 88 atoms): 66 to 229 s each on 16 vCPUs (AMD EPYC, Intel Xeon).", "rev-vdW-DF2 single point on a slab in our DFT code, with a search for lower electronic states, 4 runs (86 to 88 atoms): 24 to 608 s each on 16 vCPUs (AMD EPYC, Intel Xeon).", "a search for a fragment's poses with the learned potential PET-MAD (74 atoms): 89 s on 16 vCPUs (AMD EPYC).", "a search for a fragment's poses among spectators with the learned potential PET-MAD (88 atoms): 377 s on 16 vCPUs (Intel Xeon).", "r²SCAN+rVV10 single point on a slab in our DFT code, with a search for lower electronic states, 2 runs (86 to 88 atoms): 369 to 496 s each on 16 vCPUs (Intel Xeon).", "optB88-vdW single point on a slab in our DFT code, with a search for lower electronic states, 2 runs (86 to 88 atoms): 55 to 77 s each on 16 vCPUs (AMD EPYC).", "RPBE single point on a slab in our DFT code, with a search for lower electronic states, 2 runs (86 to 88 atoms): 32 to 57 s each on 16 vCPUs (AMD EPYC).", "rev-vdW-DF2 force constants of an adsorbate by finite differences in our DFT code (88 atoms): 241 s on 16 vCPUs (AMD EPYC)."]}